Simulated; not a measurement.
{"formula": "C11H9CdN7O4", "space_group": "P-1", "property": "band gap", "method": {"name": "HSE06, without phonons or spin–orbit coupling, but for the values that name the coupling", "program": "dft", "known_error": "In our tests on crystals of molecules or rare-gas atoms, HSE06's gap was 2 to 4.6 eV narrower than our G₀W₀'s and 3.8 narrower than one measured band gap, though 0.3 above one edge of absorption."}, "notes": ["The nitrite ion also absorbs light near 3.5 eV, by an excitation within the ion, which a band gap leaves out (in water at 354 nm: Holliman et al., 2017, Sci. Rep. 7, 11105).", "HSE06's band edges were sought on its k-mesh, at points where the ground state's bands lie at or near their edges, and where its own levels pointed to a narrower gap. So a place that symmetry doesn't fix is usually taken from those bands, and is only rough.", "Coordinates of k are in the reciprocal axes of the conventional cell."], "values": {"band_gap_eV": 4.14, "gap_type": "indirect, but nearly direct", "valence_top_at": "zone-boundary point k = (0.5, −0.5, 0)", "conduction_bottom_at": "near k = (−0.45, 0.1, 0.25)", "least_direct_gap_eV": 4.16, "least_direct_gap_at": "zone-boundary point k = (0.5, −0.5, 0)", "band_gap_with_spin_orbit_eV": 4.14}, "structure": {"cell": {"a": 7.613, "b": 9.521, "c": 10.593, "alpha": 111.08, "beta": 89.76, "gamma": 112.7}, "sites": [["Cd", "2i", 0.1389, 0.1993, 0.1548], ["C", "2i", 0.0637, 0.4191, 0.8427], ["C", "2i", 0.2043, 0.6915, 0.9355], ["C", "2i", 0.2312, 0.5486, 0.9199], ["C", "2i", 0.2431, 0.5955, 0.2546], ["C", "2i", 0.2617, 0.6712, 0.6129], ["C", "2i", 0.2657, 0.5206, 0.5875], ["C", "2i", 0.3437, 0.7662, 0.302], ["C", "2i", 0.3838, 0.2694, 0.6212], ["C", "2i", 0.4353, 0.788, 0.7006], ["C", "2i", 0.4662, 0.1682, 0.6362], ["C", "2i", 0.4989, 0.5627, 0.331], ["O", "2i", 0.0291, 0.1563, 0.3552], ["O", "2i", 0.1085, 0.9714, 0.2251], ["O", "2i", 0.1972, 0.0239, 0.961], ["O", "2i", 0.3219, 0.264, 0.9619], ["N", "2i", 0.0324, 0.6535, 0.8722], ["N", "2i", 0.05, 0.025, 0.3351], ["N", "2i", 0.0531, 0.514, 0.1849], ["N", "2i", 0.2991, 0.119, 0.9036], ["N", "2i", 0.3178, 0.4967, 0.2699], ["N", "2i", 0.4349, 0.5514, 0.6574], ["N", "2i", 0.4601, 0.2846, 0.273], ["H", "2i", 0.018, 0.2872, 0.8086], ["H", "2i", 0.1501, 0.6961, 0.5756], ["H", "2i", 0.1671, 0.3961, 0.524], ["H", "2i", 0.2345, 0.2186, 0.576], ["H", "2i", 0.3001, 0.82, 0.9886], ["H", "2i", 0.2778, 0.843, 0.2877], ["H", "2i", 0.3557, 0.5411, 0.9597], ["H", "2i", 0.3786, 0.0366, 0.6013], ["H", "2i", 0.4867, 0.9207, 0.7476]], "relaxed_in": "r²SCAN+rVV10", "starting_structure": "a measured one from the Crystallography Open Database"}, "ground_state": {"method": "r²SCAN+rVV10", "program": "dft", "energy_above_hull_meV_per_atom": 406, "band_gap_eV": 3.0, "magnetic_order": "none"}, "notes_on_the_results": {"notes": ["At their nearest, the two edges' k-points lie 0.28 Å⁻¹ apart.", "Spin–orbit coupling doesn't change the gap in r²SCAN on this structure, and so is taken not to change HSE06's.", "The remaining notes are on the crystal's structure and ground state.", "Its volume ends 6% smaller than in the measured structure from which it began. The calculation leaves out thermal and zero-point expansion."]}, "run_times": {"this_property": ["HSE06 single point with band energies (64 atoms, 8 k-points, bands at 8 k-points): 70 s on 32 vCPUs (Intel Xeon).", "r²SCAN single point, 2 runs (64 atoms): 12 s (18 k-points) and 45 s (64 k-points) on 16 vCPUs (Intel Xeon).", "r²SCAN single point with band energies, 3 runs (64 atoms, 18 k-points): from 40 s (bands at 30 k-points) to 62 s (bands at 94 k-points) on 16 vCPUs (Intel Xeon), summing to 2.4 min.", "r²SCAN+SOC single point with band energies (64 atoms, 18 k-points, with a search for the band edges over many further k-points): 2.6 min on 16 vCPUs (Intel Xeon).", "Together these used 2.2 vCPU-hours.", "Of these, the runs added for a study of the band edges with spin–orbit coupling (methods run: r²SCAN, r²SCAN+SOC) used 95 vCPU-minutes.", "A calculation may also rest on runs that weren't added for it."]}}